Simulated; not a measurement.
{"formula": "RbI", "space_group": "Fm-3m", "property": "dielectric response", "method": {"name": "r²SCAN perturbation theory for the field, and r²SCAN+rVV10 finite displacements for the vibrations, at 0 K", "program": "dft", "known_error": "In our tests against measurements, in r²SCAN, electronic permittivities of main-group and closed-shell compounds were typically 4% too high (65 crystals), and static ones under 20 were 4% off (85, mostly measured at room temperature)."}, "notes": ["The indices and the reflectance, at normal incidence, hold well below the gap and above the vibrations, and the polarisability is by Clausius and Mossotti's relation.", "The listed frequencies are harmonic, at Γ and transverse, with each degenerate set given once. Stability away from Γ wasn't calculated.", "The values leave out spin–orbit coupling.", "The remaining notes are on the crystal's structure and ground state.", "The gap of a halide in r²SCAN+rVV10 is typically 25 to 35% too narrow, by our tests.", "With spin–orbit coupling a gap in r²SCAN+rVV10 is usually too narrow, so it needn't be nearer the real one than the gap without."], "structure": {"cell": {"a": 7.302}, "sites": [["Rb", "4a", 0, 0, 0], ["I", "4b", 0.5, 0.5, 0.5]], "relaxed_in": "r²SCAN+rVV10", "starting_structure": "a measured one from the Crystallography Open Database"}, "values": {"static_permittivity": 4.56, "electronic_permittivity": 2.7, "ionic_permittivity": 1.86, "refractive_index": 1.64, "principal_refractive_indices": [1.643, 1.643, 1.643], "birefringence": 0.0, "reflectance_below_the_gap": 0.059, "electronic_polarisability_Å3_per_formula_unit": 8.41, "static_permittivity_tensor": [[4.56, 0, 0], [0, 4.56, 0], [0, 0, 4.56]], "electronic_permittivity_tensor": [[2.7, 0, 0], [0, 2.7, 0], [0, 0, 2.7]], "born_charges_e": [{"site": "Rb", "mean": 1.13}, {"site": "I", "mean": -1.13}], "infrared_active_frequencies_cm-1": [82], "permittivity_that_each_adds": [1.86], "other_optical_frequencies_cm-1": [], "highest_polar_longitudinal_frequency_cm-1": 107}, "measured": ["The measured highest infrared-active phonon that isn't an LO mode is 76 cm⁻¹, by far-infrared transmission, on a film (Fuller, thesis, 1965).", "The measured static permittivity is 4.55, at 4.2 K (quoted by Li, Journal of Physical and Chemical Reference Data, 1976).", "The measured electronic permittivity is 2.59 (quoted by Onishi and Fu, arXiv:2406.06783, 2024).", "The measured refractive index is 1.647, for light of 589.3 nm (quoted by Nezamabadi et al., European Journal of Mineralogy, 2025).", "A measured frequency includes anharmonicity, which a harmonic one leaves out, and a mode that the measurement doesn't see can lie higher.", "A static permittivity can change greatly with temperature where a phonon is soft.", "An index that is measured with visible or near-infrared light lies above its long-wavelength limit, and the more so the nearer the light is to the gap.", "Measured: electronic permittivity 2.61 (rock salt).", "Measured: electronic permittivity 2.58 (290 K).", "Measured: electronic permittivity 2.63 (rock-salt, square of optical refractive index).", "Measured: refractive index 1.62 (at 1550 nm).", "Measured: refractive index 1.647 (single crystal, at 589 nm, 298 K).", "Measured: static permittivity 4.94 (298 K, at 5 kHz).", "Measured: static permittivity 4.93 (NaCl structure, 300 K, 500 Hz to 20 MHz).", "Measured: static permittivity 4.83 (NaCl structure, 289 K, at 1 MHz).", "Measured: zone-centre LO phonon 106 cm⁻¹ (at 77 or 295 K).", "Measured: zone-centre LO phonon 106 cm⁻¹ (NaCl structure, hyper-Raman).", "Measured: zone-centre LO phonon 105 cm⁻¹ (NaCl structure, 80 K, inelastic neutron scattering)."], "ground_state": {"method": "r²SCAN+rVV10", "program": "dft", "energy_above_hull_meV_per_atom": 0, "magnetic_order": "none"}, "notes_on_the_results": {"notes": ["The ions' part of the static permittivity comes from the vibration at 82 cm⁻¹, whose kinetic energy is 60% Rb and 40% I.", "The structure's symmetry forbids piezoelectricity."]}, "run_times": {"this_property": ["r²SCAN+rVV10 finite-difference Γ-point phonons with their ground state (2 atoms, 5×5×5 k-mesh): 10 s on 4 vCPUs (AMD EPYC).", "r²SCAN DFPT permittivity and Born charges with their ground state (2 atoms, 5×5×5 k-mesh, further k-points of its own for the field's response): 7 s on 4 vCPUs (AMD EPYC).", "Together these used 68 vCPU-seconds."]}}